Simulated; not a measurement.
{"formula": "Zn2SnSiAs4", "space_group": "I-4", "property": "point defect", "of": {"defect": "Sn on Zn's site", "site": ["Zn", "2a", 0, 0, 0]}, "method": {"name": "DD-RSH-CAM supercell at one k-point, with the atoms held where r²SCAN left them after a search in PBEsol, and corrected for its size", "program": "VASP 6.6.1, with our DFT code for the band gap and the permittivities, and pydefect 0.10.1 for the correction", "known_error": "This sort of defect wasn't checked systematically, but donors' levels deeper than 0.1 eV were 0.4 eV from measured ones on average, and anion vacancies' 0.2 eV."}, "notes": ["Only the nearest neighbours are listed, so longer bonds may be left out."], "caution": "Some of these results are doubtful; see the notes after them.", "values": {"host_band_gap_eV": 1.49, "stable_charges": [2, 1, 0], "transition_levels": [{"charges": "+2/+1", "above_valence_band_eV": 1.28, "below_conduction_band_eV": 0.22}, {"charges": "+1/0", "above_valence_band_eV": 1.33, "below_conduction_band_eV": 0.17}]}, "structure": {"cell": {"a": 5.733, "c": 11.356}, "sites": [["Zn", "2a", 0, 0, 0], ["Zn", "2c", 0, 0.5, 0.25], ["Sn", "2b", 0, 0, 0.5], ["Si", "2d", 0, 0.5, 0.75], ["As", "8g", 0.2297, 0.2454, 0.8672]], "relaxed_in": "r²SCAN", "starting_structure": "a calculated one from the Open Quantum Materials Database"}, "ground_state": {"method": "r²SCAN", "program": "our DFT code", "energy_above_hull_meV_per_atom": 7, "magnetic_order": "none"}, "notes_on_the_results": {"notes": ["Charges from +2 to −4 were calculated, in a supercell of 48 atoms whose images lie 10.7 Å apart. There, at one mean-value k-point, away from Γ, VASP relaxed 26 defect structures with PBEsol, and then, with r²SCAN, the best at each charge that the defect held. A relaxation stops, often at its first step in the second functional, once it is predicted to gain under 4 meV more in the first or 8 meV in the second, and that gain is counted. One that runs out of steps may have up to 50 meV left. The size correction (after Kumagai and Oba) uses a static permittivity of 14.0 to 14.2 by axis. Of two sites it is on the one that is lowest at a charge of +2, by 0.01 eV in PBEsol. Its other charges were started only there, and on another site its levels may differ.", "VASP then ran DD-RSH-CAM on five of the defect's structures and on the perfect cell, with the atoms held. Those are the states that were stable in r²SCAN or might become so, and the hybrid hasn't tested any other charge. The valence-band top is the perfect cell's highest level, moved by r²SCAN's step from its k-point to the true top, and the gap of 1.5 eV is DD-RSH-CAM's by our DFT code. These values leave out spin–orbit coupling, which narrows the ground state's gap by 0.10 eV. DD-RSH-CAM's share of exact exchange falls from 100% at short range to 8% at long range, which is the inverse of the crystal's electronic permittivity, and is half way between at 0.4 Å.", "As the Fermi level rises through the gap, the defect's charge goes from +2 to +1, then 0. (+2/+1) lies 1.28 eV above the valence-band top and 0.22 eV below the conduction-band bottom. (+1/0) lies 1.33 eV above the valence-band top and 0.17 eV below the conduction-band bottom. No negative state was found to be stable in the gap (though the crossing (0/−1) lies only 0.20 eV inside the conduction band).", "Counting from the valence-band top, the study from r²SCAN's energies, in HSE06's gap of 1.4 eV, has (+2/+1) at 1.13 eV; (+1/0) at 1.24 eV. That puts (+2/+1) 0.24 eV and (+1/0) 0.12 eV below HSE06's conduction-band bottom.", "At a charge of +2, it has 4 As at 2.60 Å, where Zn had 4 As at 2.45 Å. At a charge of +1, with one unpaired electron and 55% of the atoms' spin on one Sn and two As, it has 4 As at 2.67 Å, where Zn had 4 As at 2.45 Å. At a charge of 0, it has 4 As at 2.71 to 2.98 Å, where Zn had 4 As at 2.45 Å, and lies 0.5 Å off the site, and one As atom has moved 1.0 Å away from the defect's site.", "At a charge of −4 at least one starting structure didn't settle, or rearranged the whole cell, and is left out.", "The charge +1 is stable by only 0.03 eV, which is within this method's error, so it may not be stable at all.", "The remaining notes are on the crystal's structure and ground state.", "At its size, the gap in r²SCAN is typically 20 to 40% too narrow, by our tests, and can be under half the real one."]}, "run_times": {"this_property": ["Our DFT code, r²SCAN DFPT permittivity and Born charges with their ground state (8 atoms, 128 k-points, further k-points of its own for the field's response): 65 s on 16 vCPUs (AMD EPYC).", "Our DFT code, RPA@r²SCAN dielectric matrix at one q-point with its ground state (8 atoms, 4 k-points, 778 empty bands, 150 eV screening cutoff): 14 s on 16 vCPUs (AMD EPYC).", "Our DFT code, DD-RSH-CAM single point (8 atoms, 75 k-points): 53 s on 16 vCPUs (AMD EPYC).", "Our DFT code, DD-RSH-CAM's screened stand-in single point with band energies (8 atoms, 75 k-points, bands at 3 k-points): 75 s on 16 vCPUs (AMD EPYC).", "Our DFT code, r²SCAN single point (8 atoms, 4×4×4 k-mesh): 9 s on 4 vCPUs (AMD EPYC).", "Our DFT code, HSE06 single point with band energies (8 atoms, 75 k-points, bands at 3 k-points): 60 s on 16 vCPUs (AMD EPYC).", "Our DFT code, r²SCAN single point with band energies (8 atoms, 5×5×5 k-mesh, bands at 4 k-points): 12 s on 4 vCPUs (AMD EPYC).", "Our DFT code, r²SCAN DFPT Γ-point phonons, permittivity and Born charges with their ground state (8 atoms, 128 k-points, further k-points of its own for the field's response): 63 s on 16 vCPUs (AMD EPYC).", "pydefect, finite-size charge corrections, 35 runs: 2 to 5 s each on 4 vCPUs, summing to 80 s.", "Its runs, timed or not, include those on the perfect crystal, and the semilocal search for the defect's structures."]}}